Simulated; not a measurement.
{"formula": "NiPdPt2O6", "space_group": "Cmmm", "property": "band gap", "method": {"name": "HSE06, without phonons or spin–orbit coupling, but for the values that name the coupling", "program": "dft", "known_error": "In our tests on 44 magnetic insulators of 3d metals, HSE06 missed the measured gap, mostly an edge of absorption, by 0.7 eV on average, and was usually too wide."}, "notes": ["Whether the gap is direct is judged in the zone of the magnetic cell, which is twice as large as the crystal's primitive cell and folds its bands.", "That is with the moments along c, and is only an estimate, since a magnet's band edges may be other states in the two methods.", "The remaining notes are on the crystal's structure and ground state.", "r²SCAN+U can choose the wrong magnetic order, or give one to a crystal that really has none."], "values": {"band_gap_eV": 2.1, "gap_type": "indirect", "least_direct_gap_eV": 2.24, "band_gap_with_spin_orbit_eV": 2.11, "sizes_of_the_largest_moments_within_atomic_spheres_μB": {"Ni": 1.75}}, "structure": {"cell": {"a": 7.124, "b": 9.904, "c": 3.144}, "sites": [["Ni", "2a", 0, 0, 0], ["Pd", "2b", 0.5, 0, 0], ["Pt", "4f", 0.25, 0.25, 0.5], ["O", "4j", 0, 0.1471, 0.5], ["O", "8p", 0.2101, 0.3723, 0]], "relaxed_in": "r²SCAN+U (U = 2.4 eV on Ni)", "starting_structure": "a calculated one, made by putting other elements into a structure from the Materials Project or the Crystallography Open Database and relaxing it with the learned potential PET-OMat"}, "ground_state": {"method": "r²SCAN+U", "program": "dft", "energy_above_hull_meV_per_atom": 0, "band_gap_eV": 1.06, "band_gap_with_spin_orbit_eV": 1.08, "magnetic_order": "antiferromagnetic"}, "notes_on_the_results": {"notes": ["The gap with spin–orbit coupling is HSE06's, plus the 0.01 eV that the coupling adds to the gap in r²SCAN+U on this structure."]}, "run_times": {"this_property": ["HSE06 single point with band energies (20 atoms, 45 k-points, bands at 7 k-points, spin-polarised): 1.7 min on 16 vCPUs (AMD EPYC)."]}}